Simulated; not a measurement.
{"formula": "CuSbS3", "space_group": "R-3", "property": "point defect", "of": {"defect": "interstitial Cu"}, "method": {"name": "r²SCAN+rVV10 supercell at one k-point, searched from several starting structures in PBEsol, corrected for its size, and set against HSE06's band edges", "program": "VASP 6.6.1, with our DFT code for the band edges and the permittivity, and pydefect 0.10.1 for the correction"}, "notes": ["The remaining notes are on the crystal's structure and ground state.", "r²SCAN+rVV10 puts Cu's and Ag's filled d levels too high, so such a compound's gap is typically 0.6 to 1.1 eV too narrow, and can close."], "caution": "Some of these results are doubtful; see the notes after them.", "values": {"host_band_gap_eV": 0.87, "stable_charges": [1, -1], "further_charges_may_be_stable": true, "transition_levels": [{"charges": "+1/-1", "above_valence_band_eV": 0.82, "below_conduction_band_eV": 0.05}], "formation_energy_with_fermi_level_at_valence_band_top_eV": {"+1": -0.39, "-1": 1.25}, "formation_energy_with_fermi_level_in_mid_gap_eV": 0.04, "growth_for_these_energies": {"favours_the_defect": "most", "chemical_potentials_from_elements_at_0_K_eV": {"Cu": -0.59}, "in_equilibrium_with": ["the phases into which the crystal would decompose, in its place", "solid CuS₂ from the Materials Project", "solid Sb₂S₃ from the Materials Project", "solid Cu₉Sb₄S₁₂ (structure by analogy)"]}}, "structure": {"cell": {"a": 6.282, "c": 18.16}, "sites": [["Cu", "6c", 0, 0, 0.0752], ["Sb", "6c", 0, 0, 0.3345], ["S", "18f", 0.0033, 0.3522, 0.9168]], "relaxed_in": "r²SCAN+rVV10", "starting_structure": "a calculated one from the Alexandria database"}, "ground_state": {"method": "r²SCAN+rVV10", "program": "our DFT code", "energy_above_hull_meV_per_atom": 38, "magnetic_order": "none"}, "notes_on_the_results": {"notes": ["Charges from +3 to −1 were calculated, in a supercell of 60 atoms whose images lie 11.3 Å apart. There, at one mean-value k-point, away from Γ, VASP relaxed ten defect structures with PBEsol, and then, with r²SCAN+rVV10, the best at each charge that the defect held. A relaxation stops, often at its first step in the second functional, once it is predicted to gain under 4 meV more in the first or 8 meV in the second, and that gain is counted. One that runs out of steps may have up to 50 meV left. The size correction (after Kumagai and Oba) uses a static permittivity of 7.3 to 18.4 by axis, from our DFT code's perturbation theory with r²SCAN. That functional gives this crystal a direct gap of only 0.34 eV, so the permittivity is a rough one, from a coarse k-mesh that avoids the points of high symmetry.", "Aligned by the mean electrostatic potential, HSE06's valence-band top lies 0.46 eV below r²SCAN+rVV10's, and its conduction-band bottom 0.11 eV above r²SCAN+rVV10's, whose gap is 0.30 eV with the supercell's settings. These values leave out spin–orbit coupling, which narrows the ground state's gap by 0.02 eV. Unless it is said below, a deep level stays put while those edges move, so its depth changes by that edge's shift.", "The level (+1/−1) is where those two charges cross, but the charge 0 may be stable between them, since not every starting structure settled in the search for a distortion that traps its electron. The charge of −1 may not be stable at all, since the state at a charge of 0 may lie lower.", "At a charge of +1, it has 4 S at 2.16 to 2.41 Å and 1 Cu at 2.53 Å. At a charge of −1, it has 6 S at 2.46 to 2.51 Å.", "These energies put the crystal 38 meV per atom above its competing phases of other formulas, so it is taken as level with them, which narrows the chemical potentials' range or fixes them. From its element at 0 K, whatever else that would form, it costs 0.59 eV less.", "Where Cu has a partly filled d or f shell, its levels are less sure, since r²SCAN misplaces such a shell. Not every starting structure settled in the search for a distortion that traps an electron at a charge of +1, so a lower state at a charge of 0 may have been missed.", "These further numbers aren't settled. With a calculated band mass of 0.13 free-electron masses, a hydrogen-like model would bind the electron at a charge of 0 by under 0.01 eV.", "With the Fermi level less than 0.39 eV above the valence-band top its energy is below zero, so it would form until it had pushed the Fermi level back.", "The level (+1/−1) lies so near the conduction-band bottom that the charge −1 may not be stable. Only its likeliest places were calculated, so a lower one may have been missed. Only the nearest neighbours are listed, so longer bonds may be left out."], "on_the_method": {"known_error": "This sort of defect wasn't checked systematically, but donors' levels deeper than 0.1 eV were 0.4 eV from measured ones on average, and anion vacancies' 0.6 eV; formation energies were 0.5 eV off for Schottky and Frenkel pairs, nearly all in halides, and a like calculation of neutral oxygen vacancies was 0.8 eV off."}}, "run_times": {"this_property": ["Our DFT code, r²SCAN single point, 2 runs (10 atoms): 8 s (4×4×4 k-mesh) and 12 s (200 k-points) on 4 vCPUs (AMD EPYC).", "Our DFT code, r²SCAN single point with band energies (10 atoms, 100 k-points, bands at 112 k-points): 9 s on 16 vCPUs (AMD EPYC).", "Our DFT code, r²SCAN single point with band energies (10 atoms, 100 k-points, bands at 13 k-points): 15 s on 4 vCPUs (AMD EPYC).", "Our DFT code, HSE06 single point with band energies (10 atoms, 81 k-points, bands at 2 k-points): 77 s on 16 vCPUs (AMD EPYC).", "Our DFT code, HSE06 single point (10 atoms, 81 k-points): 57 s on 16 vCPUs (AMD EPYC).", "Our DFT code, r²SCAN single point with band energies (10 atoms, 98 k-points, bands at 4 k-points): 6 s on 4 vCPUs (AMD EPYC).", "Our DFT code, r²SCAN DFPT permittivity and Born charges with their ground state (10 atoms, 50 k-points): 2.4 min on 16 vCPUs (AMD EPYC).", "Our DFT code, r²SCAN DFPT Γ-point phonons with their ground state (10 atoms, 50 k-points): 8.3 min on 16 vCPUs (AMD EPYC).", "pydefect, finite-size charge corrections, 10 runs: 2 to 3 s each on 4 vCPUs (AMD EPYC), summing to 23 s.", "Its runs, timed or not, include those on the perfect crystal, and any on an element, but not those behind its hull of competing phases."]}}